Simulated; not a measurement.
{"formula": "SrCa2PbCl8", "space_group": "P2/m", "property": "spin–orbit splittings at the band edges", "method": {"name": "r²SCAN with spin–orbit coupling", "program": "dft", "known_error": "In our tests on 11 semiconductors with no atom heavier than tellurium, r²SCAN's split-off energies were typically 5% under the measured ones (in Carrier and Wei, arXiv:cond-mat/0403409), while its gaps are usually too narrow, and its spin splittings have had only one test against measurement (Sakano et al., arXiv:1205.3005)."}, "notes": ["The bands, and so the gap, were made self-consistent with spin–orbit coupling, with no atom moved.", "The crystal has an inversion, which with time reversal keeps every level twofold, so no band's spins are split.", "Coordinates of k are in the reciprocal axes of the conventional cell.", "The remaining notes are on the crystal's structure and ground state.", "Without spin–orbit coupling, the gap in r²SCAN+rVV10 of a halide of Tl or Pb is typically about 10% too narrow.", "With spin–orbit coupling a gap in r²SCAN+rVV10 is usually too narrow, so it needn't be nearer the real one than the gap without."], "values": {"r²SCAN_gap_without_the_coupling_eV": 4.81, "r²SCAN_gap_with_the_coupling_eV": 3.93, "valence_top_at": "zone-boundary point k = (0.5, 0.5, 0)", "conduction_bottom_at": "near k = (0.33, 0, −0.17)", "valence_spin_splitting_meV": 0, "valence_spin_splitting_coefficient_α_eV_Å": 0, "conduction_spin_splitting_meV": 0, "conduction_spin_splitting_coefficient_α_eV_Å": 0}, "structure": {"cell": {"a": 6.342, "b": 8.51, "c": 6.564, "beta": 90.19}, "sites": [["Sr", "1a", 0, 0, 0], ["Ca", "2l", 0.5, 0.2501, 0.5], ["Pb", "1b", 0, 0.5, 0], ["Cl", "2m", 0.2678, 0, 0.6449], ["Cl", "2n", 0.2666, 0.5, 0.6432], ["Cl", "4o", 0.2551, 0.2494, 0.1589]], "relaxed_in": "r²SCAN+rVV10", "starting_structure": "a calculated one from the Alexandria database"}, "ground_state": {"method": "r²SCAN+rVV10", "program": "dft", "energy_above_hull_meV_per_atom": 48, "magnetic_order": "none"}, "notes_on_the_results": {"notes": ["Without the coupling, the conduction edge at the zone-boundary point k = (0, 0, 0.5) has three levels within 544 meV. With it, the second pair of levels there lies 1.42 eV higher than the first, and the third 1.75 eV higher. The closest fit to one threefold level has a split-off energy of 1.51 eV. That doesn't count as a value, since levels so far apart may be unrelated, and fit by chance.", "Without the coupling, the valence edge isn't a threefold level that lies clear of the other bands, so it gets no split-off energy."]}, "run_times": {"this_property": ["r²SCAN single point, 2 runs (12 atoms): 10 s (36 k-points) and 23 s (108 k-points) on 4 vCPUs (Intel Xeon).", "r²SCAN single point with band energies, 2 runs (12 atoms, 36 k-points): 10 s (bands at 53 k-points) and 23 s (bands at 89 k-points) on 16 vCPUs (Intel Xeon).", "r²SCAN single point with band energies (12 atoms, 36 k-points, bands at 10 k-points): 12 s on 4 vCPUs (Intel Xeon).", "r²SCAN+SOC single point with band energies (12 atoms, 36 k-points, with a search for the band edges over many further k-points): 15 s on 16 vCPUs (Intel Xeon).", "Together these used 16 vCPU-minutes."]}}